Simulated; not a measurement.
{"formula": "NaBaSeF", "space_group": "P4/nmm", "property": "effective masses", "method": {"name": "r²SCAN+rVV10 without spin–orbit coupling or phonons, as the bare bands' conductivity masses, averaged over each edge's carriers at 300 K", "program": "The DFT code and BoltzTraP2 26.3.1", "known_error": "In our tests against HSE06 with spin–orbit coupling, r²SCAN's mean masses were 8% off for the electrons of 12 semiconductors and 13% off for the holes of nine, which were mostly too light."}, "notes": ["A carrier's mass is the harmonic mean over directions.", "The distance to the next band is the least at one k-point, among the states within 0.1 eV of the edge.", "Spin–orbit coupling splits a degenerate valence top, and can make the holes' density-of-states mass lighter.", "The remaining notes are on the crystal's structure and ground state.", "The gap in r²SCAN+rVV10 is typically 20 to 30% too narrow, by our tests."], "structure": {"origin_choice": 2, "cell": {"a": 4.418, "c": 9.77}, "sites": [["Na", "2a", 0.75, 0.25, 0], ["Ba", "2c", 0.25, 0.25, 0.3519], ["Se", "2c", 0.25, 0.25, 0.8133], ["F", "2b", 0.75, 0.25, 0.5]], "relaxed_in": "r²SCAN+rVV10", "starting_structure": "a calculated one, made by putting other elements into a structure from the Materials Project or the Crystallography Open Database and relaxing it with the learned potential PET-OMat"}, "values": {"electron_mass_mₑ": 0.38, "electron_masses_by_direction_mₑ": {"in the ab plane": 0.35, "along c": 0.46}, "electron_density_of_states_mass_mₑ": 0.37, "effective_density_of_conduction_states_at_300_K_per_cm3": 5.6e+18, "conduction_bottom_at": "Γ", "distance_to_the_next_conduction_band_eV": 0.24, "hole_mass_mₑ": 1.6, "hole_masses_by_direction_mₑ": {"in the ab plane": 1.1, "along c": 42}, "hole_density_of_states_mass_mₑ": 5.6, "effective_density_of_valence_states_at_300_K_per_cm3": 3.3e+20, "valence_top_at": "Γ", "distance_to_the_next_valence_band_eV": 0.0}, "ground_state": {"method": "r²SCAN+rVV10", "program": "dft", "energy_above_hull_meV_per_atom": 35, "magnetic_order": "none"}, "notes_on_the_results": {"notes": ["Two bands meet at the valence top, to within 5 meV."]}, "run_times": {"this_property": ["r²SCAN+rVV10 single point with band energies, 2 runs (8 atoms, 75 k-points): 8 s (bands at 1 k-point) and 14 s (bands at 40 k-points) on 4 vCPUs (Intel Xeon).", "r²SCAN+rVV10 single point with band energies, 5 runs (8 atoms, 75 k-points): from 6 s (bands at 138 k-points) to 10 s (bands at 154 k-points) on 16 vCPUs, summing to 39 s.", "BoltzTraP2, band interpolation and Boltzmann transport (8 atoms, 7 bands, 556 irreducible k-points): 19 s on 4 vCPUs (AMD EPYC).", "Together these used 13 vCPU-minutes."]}}